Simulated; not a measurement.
{"formula": "Sr2ErBiO6", "space_group": "P2_1/c", "property": "refractive index and optical absorption", "method": {"name": "r²SCAN by independent particles, moved to HSE06's gap, without excitons, local fields, phonons or spin–orbit coupling", "program": "our DFT code", "known_error": "We have no test with 4f electrons held in the core, and in our tests on 54 other crystals with direct gaps over 1.2 eV, it missed the refractive index measured below the gap by 3% on average."}, "notes": ["If p, d or f levels of Bi form a band edge, spin–orbit coupling mixes them, which can brighten a weak or forbidden transition, though not one that parity forbids. The 4f electrons of Er are held in the core, so every transition from or to them is missing, and the real crystal can absorb light below these onsets.", "The onsets share the error of HSE06's gap. In our tests on six semiconductors with 4f electrons in the core, HSE06's gap was narrower than the measured one, mostly an edge of absorption, by 0.35 eV on average and by up to 0.6.", "Coordinates of k are in the reciprocal axes of the conventional cell.", "The remaining notes are on the crystal's structure and ground state.", "Er is calculated as trivalent, with its 4f electrons held in the core, so their moment and levels are left out. Its PAW file is pslibrary's, regenerated with an added f projector that was set by agreement with VASP.", "The gap in r²SCAN is usually too narrow, but the 4f levels that are left out, above all Pr's and Tb's, can really lie inside a wide gap, and make the real one narrower still.", "The ground state's values with spin–orbit coupling are our DFT code's without it, plus the changes that VASP finds in r²SCAN, since our DFT code can't add it with our PAW files that hold 4f electrons in the core."], "values": {"refractive_index_at_long_wavelengths": 1.98, "electronic_permittivity": 3.93, "refractive_index_at_589_nm": 2.04, "refractive_index_at_589_nm_by_polarisation": {"nearly perpendicular to the ab plane": 2.03, "along b": 2.04, "at 6° from a": 2.04}, "birefringence_at_long_wavelengths": 0.012, "birefringence_at_589_nm": 0.013, "abbe_number": 24, "onset_of_direct_absorption_at_1_per_μm_eV": 4.14, "onset_above_band_gap_eV": 0.35, "onset_of_direct_absorption_at_10_per_μm_eV": 4.35, "direct_absorption_at_589_nm_per_μm": 0, "efficiency_of_an_ideal_solar_cell_0.5_μm_thick_by_direct_absorption_percent": 0.0}, "structure": {"cell": {"a": 5.873, "b": 5.973, "c": 10.203, "beta": 125.03}, "sites": [["Sr", "4e", 0.2602, 0.0412, 0.75], ["Er", "2a", 0, 0, 0], ["Bi", "2d", 0.5, 0, 0.5], ["O", "4e", 0.1692, 0.0286, 0.2569], ["O", "4e", 0.2599, 0.7026, 0.0456], ["O", "4e", 0.3478, 0.2146, 0.0474]], "relaxed_in": "r²SCAN", "starting_structure": "a calculated one from the Materials Project"}, "ground_state": {"method": "r²SCAN", "program": "our DFT code", "energy_above_hull_meV_per_atom": 0, "magnetic_order_without_4f_moments": "none"}, "notes_on_the_results": {"notes": ["Every transition is moved up by 1.06 eV, which makes the least direct gap 4.02 eV, as in HSE06. The band gap in HSE06 is 3.79 eV, and without phonons nothing is absorbed between the two.", "The transition across r²SCAN's least direct gap, at the zone-boundary point k = (0.5, 0.5, −0.5), is forbidden or nearly so: its Kane energy 2|p|²/m is under 0.01 eV. The first transition at that point whose mean Kane energy is 1 eV or more lies 0.43 eV higher.", "The polarisations' onsets lie close together: their spread, from where one reaches 1 per μm to where all do, is 0.02 eV.", "Up to 11 eV, the mean ε₂, smoothed by 0.1 eV, has peaks of 4.6 at 4.8 eV and 6.0 at 8.5 eV."]}, "run_times": {"this_property": ["Our DFT code, HSE06 single point with band energies (20 atoms, 36 k-points, bands at 9 k-points): 4.7 min on 16 vCPUs (Intel Xeon).", "Our DFT code, r²SCAN single point with independent-particle optics (20 atoms, 60 k-points, 174 bands, k·p interpolation between the k-points): 93 s on 4 vCPUs (Intel Xeon).", "Our DFT code, r²SCAN single point with independent-particle optics (20 atoms, 60 k-points, 1 k-point for the optics, 63 empty bands): 34 s on 4 vCPUs (Intel Xeon).", "Together these used 84 vCPU-minutes."]}}